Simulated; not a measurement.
{"formula": "Ti3IrN", "space_group": "Pm-3m", "property": "optical response and colour of a metal", "method": {"name": "r²SCAN", "program": "dft", "known_error": "In our tests on 21 metals, its reflectance near 633 nm missed the measured one by 4 percentage points in the median, but by 19 to 28 in copper, TiN and AuAl₂, and in an earlier test by 38 in VN."}, "notes": ["The spectrum is that of independent particles, without local fields or spin–orbit coupling. The free electrons' damping isn't calculated, but taken as 0.1 eV. The transitions between bands are smeared by 0.1 eV, and their lifetimes, which would smooth peaks and dips, are left out.", "A reflectance is a flat surface's at normal incidence, and the colour is that of its mirror reflection in daylight. They and ε are means over polarisations. The film is free-standing and has that mean ε, and the sunlight is AM1.5G. The sphere is far smaller than the wavelength, and a value for a range is a mean over photon energy. The dip is the lowest clear local minimum from 390 to 750 nm, and its place is only rough.", "The lowest plasmon is taken as the first energy at which ε₁ rises through zero with an ε₂ under 2, or under 5 if that zero is sharp. The strongest peak of energy loss can lie far higher. Over 8 eV ε₁ often grazes zero, so the plasmon can be many eV wide, and another zero could have counted. Its energy hasn't been tested against measurement."], "values": {"unscreened_plasma_energy_of_free_electrons_eV": 4.38, "lowest_plasmon_eV": 12.42, "interband_onset_eV": null, "reflectance_percent": {"450 nm": 46, "550 nm": 50, "633 nm": 50, "650 nm": 50}, "permittivity_at_633_nm": {"ε1": 5.0, "ε2": 20}, "dip_in_reflectance": {"wavelength_nm": 480, "reflectance_percent": 45}, "interband_ε2": {"0.5 eV": 32, "0.75 eV": 34, "1 eV": 30, "1.25 eV": 26, "1.5 eV": 21, "2 eV": 20, "3 eV": 21, "5 eV": 10}, "colour_CIELAB": {"L*": 76, "a*": 0, "b*": 4, "C*": 4}, "sunlight_absorbed_by_an_opaque_piece_percent": 45, "daylight_through_a_10_nm_film_percent": 24, "absorption_of_a_small_sphere_in_water_um2_per_um3": {"400 to 700 nm": 11, "700 to 1350 nm": 5.4}, "mean_interband_ε2_from_800_to_2500_nm": 28}, "structure": {"cell": {"a": 4.067}, "sites": [["Ti", "3c", 0, 0.5, 0.5], ["Ir", "1a", 0, 0, 0], ["N", "1b", 0.5, 0.5, 0.5]], "relaxed_in": "r²SCAN", "starting_structure": "a calculated one from the Alexandria database"}, "ground_state": {"method": "r²SCAN", "program": "dft", "energy_above_hull_meV_per_atom": 91, "magnetic_order": "none"}, "notes_on_the_results": {"notes": ["The mean ε₁ first rises through zero at 1.02 eV, but with an ε₂ of 32 that is too damped to count as a plasmon. The lowest zero that is sharp, or has little loss, is the plasmon at 12.42 eV.", "Up to 8 eV, the mean ε₂ of the transitions between bands has a local peak of 24 at 3.2 eV. It is already over 1 at 0.3 eV, the lowest energy that is looked at, so no onset is given. A clear window, in which it stays under 1 just above the plasmon, is looked for only where the plasmon lies under 5 eV.", "Between 0.5 and 5 eV, a small sphere of it in water absorbs with its most prominent peak at 2.52 eV, where its cross-section for each volume is 13 μm² per μm³ and ε is 4.5 + 16i. By 5 eV that cross-section has risen further, to 50. The sphere's plasmon needs ε₁ near −3.5 and a small ε₂.", "The remaining notes are on the crystal's structure and ground state.", "The crystal lies 91 meV per atom above another structure of this formula, one from Alexandria in space group Imma."]}, "run_times": {"this_property": ["r²SCAN single point with independent-particle optics (5 atoms, 864 k-points, 72 bands, k·p interpolation between the k-points): 33 s on 4 vCPUs (Intel Xeon)."]}}